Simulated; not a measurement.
{"formula": "KCa(CO3)2", "space_group": "C2/c", "property": "orbital make-up of the electronic states", "method": {"name": "r²SCAN, with Löwdin's projections of the states", "program": "our DFT code", "known_error": "In our tests on 61 crystals, our DFT code and VASP agreed within 0.05 eV on a centre and 1 point on a share nine times in ten, but another choice of orbitals often changes a share by 10 to 60% of itself, and typically moves a centre by 0.1 eV, or by 0.3 for an early metal's d and 0.7 for a metal's p."}, "notes": ["Our DFT code projects the states on free atoms' orbitals, made orthogonal by Löwdin's method, and our own script averages over energy, so counts and shares are approximate.", "A shell's centre is the mean energy of the middle 80% of its filled states, over all its element's atoms, and its marks are the means around their 10% and 90% points. Its count includes its share of the bonds, so a formally empty shell has one too.", "What a shell has below the lowest energy that is counted, as in the 2s bands of N, O and F, is left out, so its count can be short.", "Energies are from the Fermi level, and states are counted down to −12 eV, or −17 for K 3p. A shell may have gaps between its marks, so its centre is a mean and needn't be a level. Weight in a distant band can pull a mark far out, and the centre too.", "Densities of states are of both spins, and are converged to about 5%, except beside narrow peaks and in dips. Those at the Fermi level are averaged over about 0.1 eV, so beside a steep edge they take in its tail.", "The empty d shell of K isn't projected on, though those of Ca, Sr and Ba are. So the other atoms' figures take in part of that weight, and can read up to about a fifth higher than they would beside one of those three.", "The rest of the states lies in shells that aren't named, such as most elements' outer s, or in no orbital, as between the atoms. Most metals' empty p shells aren't projected on, so their neighbours' counts and shares take in part of that weight.", "The empty d shell of Ca is projected on for the shares, and not for the counts.", "The d shell of Ca is wide enough to take in part of the neighbours' states, so its weight at the Fermi level can be too high.", "The remaining notes are on the crystal's structure and ground state.", "r²SCAN can give a metal moments that are too large, or that the real one lacks, and can choose the wrong order."], "caution": "The crystal's structure or ground state is in some doubt; see the notes after the results.", "values": {"filled_shells": {"K 3p": {"electrons_per_atom": 6.0, "centre_eV": -11.36, "lower_mark_eV": -11.4, "upper_mark_eV": -11.3}, "C 2p": {"electrons_per_atom": 1.3, "centre_eV": -5.93, "lower_mark_eV": -6.4, "upper_mark_eV": -5.5}, "O 2p": {"electrons_per_atom": 4.8, "centre_eV": -3.18, "lower_mark_eV": -6.9, "upper_mark_eV": -1.0}}, "states_at_the_fermi_level_per_eV_per_atom": 0.34, "mean_states_per_eV_per_atom_in_ranges_from_the_fermi_level": {"−1.5 to 0 eV": 0.45, "−0.3 to 0 eV": 0.33, "0 to 0.3 eV": 0.27, "0 to 1.5 eV": 0.067}, "shares_at_the_fermi_level_percent": {"O 2p": 97, "Ca 3d": 2, "the rest": 1}, "states_at_the_fermi_level_per_eV_per_atom_of_its_element": {"Ca 3d": 0.063, "C 2p": 0.002, "O 2p": 0.55}}, "structure": {"cell": {"a": 8.456, "b": 9.924, "c": 6.955, "beta": 110.5}, "sites": [["K", "4e", 0, 0.1326, 0.25], ["Ca", "4e", 0, 0.5991, 0.25], ["C", "8f", 0.2347, 0.377, 0.2571], ["O", "8f", 0.0925, 0.3807, 0.1074], ["O", "8f", 0.178, 0.2303, 0.7057], ["O", "8f", 0.2189, 0.0192, 0.6297]], "relaxed_in": "r²SCAN", "starting_structure": "a calculated one from the Alexandria database"}, "ground_state": {"method": "r²SCAN", "program": "our DFT code", "energy_above_hull_meV_per_atom": 61, "magnetic_order": "ferromagnetic", "kind_of_order_is_decided_in_this_method": false}, "notes_on_the_results": {"notes": ["Within 1.5 eV of the Fermi level the density of states, per eV and atom and averaged over about 0.1 eV, is highest (1.51) at the lower end of that range. Within 1.5 eV of the Fermi level it is lowest (0.000) at the upper end of that range.", "The remaining notes are on the crystal's structure and ground state.", "The magnetic order is undecided, since a rougher run with opposed spins, which are slight within the atomic spheres, ended near or below parallel spins and wasn't followed up.", "The crystal's carriers and moments are those of holes in its anions' p bands. A functional without exact exchange spreads such holes too far, and so can a hybrid on the same symmetric structure. A real crystal would probably trap them, on single anions or in bonds between two, and not be a magnetic metal."]}, "run_times": {"this_property": ["Our DFT code, r²SCAN single point with density of states, 2 runs (20 atoms, 6×6×6 k-mesh, 1,210-point k-mesh for the density of states, spin-polarised): 63 to 64 s each on 16 vCPUs (AMD EPYC).", "Of these, the runs added for the analysis of the shells (methods run: r²SCAN) used 17 vCPU-minutes.", "Of these, the runs added for the analysis of the Fermi level (methods run: r²SCAN) used 17 vCPU-minutes.", "A calculation may also rest on runs that weren't added for it."]}}